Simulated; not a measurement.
{"formula": "Sr3Ga2Al", "space_group": "P2_1/c", "property": "plasma frequency and Fermi velocity", "method": {"name": "r²SCAN", "program": "The DFT code and BoltzTraP2 26.3.1", "known_error": "In our tests on 28 metals, its plasma frequencies missed the measured ones by 13% in the median and were mostly too high, most of all in the magnets Fe and FeSn, at 1.7 and 2.6 times the measured."}, "notes": ["BoltzTraP2 interpolated the bands from 4473 irreducible k-points. The sums over the Fermi surface are at 300 K, without spin–orbit coupling. The plasma frequency is Drude's, unscreened. All electrons are taken to have one mean free path λ, which isn't calculated. Correlations that make electrons heavier are left out."], "values": {"plasma_frequency_eV": 1.7, "rms_fermi_velocity_1e5_m_per_s": 2.56, "resistivity_times_mean_free_path_1e-16_ohm_m2": 47.2, "lowest_plasma_frequency_eV": 1.4, "highest_plasma_frequency_eV": 1.85, "resistivity_times_mean_free_path_along_best_axis_1e-16_ohm_m2": 40.2, "resistivity_times_mean_free_path_along_worst_axis_1e-16_ohm_m2": 61.8}, "structure": {"cell": {"a": 7.387, "b": 9.04, "c": 10.917, "beta": 91.4}, "sites": [["Sr", "4e", 0.1559, 0.235, 0.13], ["Sr", "4e", 0.3088, 0.5288, 0.3776], ["Sr", "4e", 0.3338, 0.5362, 0.8698], ["Ga", "4e", 0.0801, 0.6217, 0.6287], ["Ga", "4e", 0.3977, 0.7456, 0.1248], ["Al", "4e", 0.0841, 0.5964, 0.1105]], "relaxed_in": "r²SCAN", "starting_structure": "a calculated one from the Alexandria database"}, "ground_state": {"method": "r²SCAN", "program": "dft", "energy_above_hull_meV_per_atom": 67, "magnetic_order": "none"}, "notes_on_the_results": {"notes": ["The plasma frequency is 1.85 eV at 5° from the normal to the ab plane, 1.80 along b and 1.40 at 5° from a, with a root mean square of 1.70. On their own k-mesh, these sums have 0.51 states per eV and atom at the Fermi level.", "The resistivity times λ is 40.2 × 10⁻¹⁶ Ω m² at 7° from the normal to the ab plane, 44.5 along b and 61.8 at 7° from a, with a harmonic mean of 47.2."]}, "run_times": {"this_property": ["r²SCAN single point with band energies, 14 runs (24 atoms, 72 k-points): from 40 s (bands at 40 k-points) to 6.3 min (bands at 1,491 k-points) on 16 vCPUs, summing to 29 min.", "BoltzTraP2, band interpolation and Boltzmann transport, 5 runs (24 atoms, 6 bands): from 2 s (40 irreducible k-points) to 11 s (1,636 irreducible k-points) on 4 vCPUs (AMD EPYC), summing to 21 s.", "BoltzTraP2, band interpolation and Boltzmann transport (24 atoms, 6 bands, 4,473 irreducible k-points): 52 s on 32 vCPUs (AMD EPYC).", "Together these used 8.3 vCPU-hours."]}}